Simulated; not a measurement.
{"formula": "Bi2Ga2Al2O9", "space_group": "Pbam", "property": "electric field gradients and quadrupole couplings", "method": {"name": "r²SCAN", "program": "dft", "known_error": "In our tests on 74 crystals, 83 quadrupole couplings of various elements lay typically 10% from the measured ones, and within 25% four times in five, though small ones can be far off."}, "notes": ["The gradients are for atoms at rest. Vzz is the tensor's principal value of largest size. A coupling is the size of eQVzz/h, for the isotope's tabulated quadrupole moment Q (Stone, IAEA, INDC(NDS)-0833, 2021, and for Bi arXiv:2503.19488). A site's number counts its element's sites in the structure's order. The gradients are calculated with harder PAW data than usual, which can change the gradients at elements other than Bi by about a tenth.", "Spin–orbit coupling is left out, which can move the gradients at and beside Bi. In our tests it moved some heavy elements' by next to nothing, and Bi's in Bi₂Se₃ by over half.", "The remaining notes are on the crystal's structure and ground state.", "With spin–orbit coupling a gap in r²SCAN is usually too narrow, so it needn't be nearer the real one than the gap without."], "caution": "Some of these results are doubtful; see the notes after them.", "structure": {"cell": {"a": 7.866, "b": 8.198, "c": 5.763}, "sites": [["Bi", "4g", 0.1695, 0.3347, 0], ["Ga", "4h", 0.1527, 0.6648, 0.5], ["Al", "4e", 0, 0, 0.2578], ["O", "2d", 0, 0.5, 0.5], ["O", "4g", 0.1407, 0.0715, 0], ["O", "4h", 0.1284, 0.0893, 0.5], ["O", "8i", 0.1294, 0.8001, 0.2438]], "relaxed_in": "r²SCAN", "starting_structure": "a calculated one from the Materials Project"}, "values": {"sites": {"Bi": {"Vzz_1e21_V_per_m2": -57.6, "asymmetry": 0.13, "Vzz_axis": "at 48° to its shortest bond (to O)", "isotope": "209Bi", "quadrupole_coupling_size_MHz": 588, "highest_NQR_line_MHz": 97.8}, "Ga": {"Vzz_1e21_V_per_m2": 3.02, "asymmetry": 0.99, "isotope": "69Ga", "quadrupole_coupling_size_MHz": 12.5, "highest_NQR_line_MHz": 7.19}, "Al": {"Vzz_1e21_V_per_m2": -0.88, "asymmetry": 0.58, "isotope": "27Al", "quadrupole_coupling_size_MHz": 3.12, "highest_NQR_line_MHz": 0.884}, "O1": {"Vzz_1e21_V_per_m2": 10.3, "asymmetry": 0.29, "isotope": "17O", "quadrupole_coupling_size_MHz": 6.38, "highest_NQR_line_MHz": 1.88}, "O2": {"Vzz_1e21_V_per_m2": 3.99, "asymmetry": 0.78, "isotope": "17O", "quadrupole_coupling_size_MHz": 2.47, "highest_NQR_line_MHz": 0.678}, "O3": {"Vzz_1e21_V_per_m2": -6.33, "asymmetry": 0.92, "isotope": "17O", "quadrupole_coupling_size_MHz": 3.92, "highest_NQR_line_MHz": 1.05}, "O4": {"Vzz_1e21_V_per_m2": -6.94, "asymmetry": 0.67, "isotope": "17O", "quadrupole_coupling_size_MHz": 4.3, "highest_NQR_line_MHz": 1.2}}}, "ground_state": {"method": "r²SCAN", "program": "dft", "energy_above_hull_meV_per_atom": 0, "magnetic_order": "none"}, "notes_on_the_results": {"notes": ["Among the atoms of Bi, Vzz lies along 2 different directions.", "By Löwdin's projections, Bi's p orbital along the axis of Vzz holds 0.69 electrons, and the two across it 0.48 each on average. These counts move charge from anions to cations, so they compare only between sites with like neighbours, and to about 0.03 electron. In our tests such counts followed large changes of a gradient, but not always those of about 10%.", "Where the asymmetry is near 1, Vzz's sign and axis say little.", "The remaining notes are on the crystal's structure and ground state.", "Learned potentials relaxed some other structures of this formula and put them higher, and DFT didn't calculate them, so one may still be lower.", "Without spin–orbit coupling, a wide gap in r²SCAN of an oxide of Bi is typically within about 10% of the measured edge of absorption."]}, "run_times": {"this_property": ["r²SCAN single point with electric field gradients (30 atoms, 120 k-points, 800 eV cutoff): 30 s on 16 vCPUs (AMD EPYC).", "r²SCAN single point (30 atoms, 120 k-points): 16 s on 16 vCPUs (AMD EPYC).", "Together these used 12 vCPU-minutes."]}}